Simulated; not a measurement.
{"material": "amorphous SiO₂", "defect": "O vacancy", "method": "These results are calculated by density functional theory, in the hybrid HSE06 unless a key names another functional. The film is modelled by 6 periodic cells, with no surface, which were chosen from 12 for a low energy, a wide gap and few dangling bonds. First the learned potential PET-MAD-S 1.6 quenched them from the melt at about 80 K/ps, with springs to keep hot anions from pairing. r²SCAN then aged each by keeping whichever of over 100 local disturbances lowered it, and r²SCAN+rVV10 relaxed it to zero stress. Plain r²SCAN then relaxed its atoms once more. Each site is a random O atom of a cell. The film only relaxes about the defect, and isn't melted or annealed with it. The search can move the defect by a bond or more, and to another place at each charge. Our plane-wave PAW DFT code relaxed each charge at fixed volume and spin, first in r²SCAN (500 eV) from distorted starts and from the neighbouring charges' structures, and then in HSE06 (450 eV) from the best of those, at the k-point (¼, ¼, ¼), with Γ too for the band edges. Spin–orbit coupling and zero-point motion are left out. Charged cells have Kumagai and Oba's correction, and vertical levels that of Gake et al., both in our own code, with the film's dielectric constants from perturbation theory in r²SCAN, at Γ in one to three of its cells. A carrier that is trapped away from the defect gets a point charge of its own, even in a neutral cell. With a distant carrier the correction is rough, and can be off by more than the error stated below.", "known_error": "In our tests, mostly on vacancies, H and main-group guests in oxides and nitrides, a site's thermodynamic level in HSE06 moved by 0.05 eV in VASP at the same structures (root mean square), by 0.2 in a cell four times as large, and by 0.2 with 60% more starts, which moved a mean of six sites by 0.1. Most hardly moved, and a few by 1 eV or more. Those starts moved HSE06's vertical levels by 0.4 eV, and formation energies in both HSE06 and r²SCAN by 0.2, apart from two sites in Si₃N₄. Where we compared them, HSE06's gaps of such cells lay from about 1.5 eV under measured ones (SiO₂ and AlN) to about 1 over (Nb₂O₅), so whether a level near an edge is in a real film's gap isn't settled.", "check_against_measurements": "In HSE06, eleven vertical levels in amorphous oxides were 0.9 eV from measured absorption, photoemission and detrapping energies (root mean square), which misses our bar of 0.6, though an absorption also has the attraction that these leave out. The error in a change was 1.2 eV, against 2.1 for predicting none. HSE06's thermodynamic levels in two silicate glasses failed against redox potentials in melts: under 80% of pairs were in order, and changes were worse than predicting none. A melt compensates each charge and these cells don't, and the errors follow the defect's charge, by about 1 eV for each unit.", "warnings": ["Some of these results are doubtful; see the notes after them."], "definitions": "A level is the Fermi level at which two relaxed charges are equal in energy, whatever barrier lies between them. A vertical level keeps the atoms of its first charge, and has no attraction between electron and hole. Each method's edges are its own highest filled and lowest empty levels of the same cell with nothing added. They can be tail states, and they and the film's own traps can lie on the miscoordinated atoms that a fast quench leaves. U is the level at which a charge gains an electron less that at which it loses one. It is given only at sites where every carrier is on or beside the defect, so its mean needn't be the difference of the mean levels. A carrier counts as spread if under about half of it lies in a sphere of 15 atoms' volume. So small a cell can't hold a shallow, hydrogen-like state. A state with no unpaired electron is spin-restricted. Each method has its own state of each charge, which is the lowest that it found, except that one with a spread carrier has to be 0.7 eV lower to count, and one with a carrier trapped elsewhere 0.5 eV. Charges that weren't tried can be lower, as the film itself can trap further carriers. A bond is any contact within 0.45 Å of the covalent radii's sum that no third atom bridges at over 80°. But two cations, or two anions, that have two N or O neighbours in common count as bonded only if they share a filled orbital near the gap. Formation energies have the Fermi level at the method's own valence edge, and exchange atoms with O₂ molecules. They leave out what the glass itself gained, where undoing the defect shows a gain. That as first relaxed is of the vacancy where it was made, with no search. An atom's spin or share is that in its Voronoi cell. Where a state lists contacts between the film's cations, two that have an N or O neighbour in common appear only if they share a filled orbital near the gap. A real bond can be missing from that list.", "charges_tried": ["+2", "+1", "0", "−1", "−2"], "site": "3 of 12", "place_angstrom": [9.91, 10.68, 4.3], "bonds_of_the_O_that_was_there_in_r2scan": "Si at 1.60, Si at 1.61 Å", "the_host_cells_atoms_by_number_of_bonds_in_r2scan": {"O": {"2": 72}, "Si": {"4": 36}}, "structure_before_relaxing_made_from_the_r2scan_host": {"lattice_angstrom": [[11.573, 0.278, -0.173], [0.278, 11.647, -0.398], [-0.173, -0.398, 12.012]], "positions_angstrom": {"O1": [11.55, 1.8, 0.83], "O2": [6.22, 11.76, 7.34], "O3": [9.06, 4.94, 7.55], "O4": [9.46, 1.67, 4.5], "O5": [2.82, 9.29, 10.07], "O6": [7.83, 0.16, 9.58], "O7": [5.97, 9.45, 3.18], "O8": [5.04, 8.09, 9.3], "O9": [9.36, 8.62, 0.98], "O10": [10.92, 0.62, 6.37], "O11": [7.13, 5.08, 9.16], "O12": [0.29, 8.32, 0.13], "O13": [6.18, 2.17, 6.28], "O14": [11.46, 4.52, 8.47], "O15": [6.84, 6.25, 6.73], "O16": [9.42, 6.23, 2.07], "O17": [9.95, 2.42, 8.13], "O18": [7.97, 3.73, 5.26], "O19": [4.25, 6.67, 6.3], "O20": [4.4, 7.66, 2.12], "O21": [3.64, 11.32, 11.55], "O22": [7.16, 9.54, 8.37], "O23": [1.06, 10.72, 11.32], "O24": [9.03, 8.34, 3.58], "O25": [0.81, 1.28, 8.5], "O26": [10.84, 4.31, 1.14], "O27": [2.21, 3.88, 9.85], "O28": [11.27, 8.5, 5.04], "O29": [9.69, 3.98, 3.41], "O30": [7.28, 8.12, 10.61], "O31": [9.84, 0.25, 11.17], "O32": [7.1, 7.46, 2.0], "O33": [9.38, 9.54, 9.69], "O34": [6.67, 11.41, 4.75], "O35": [1.03, 6.26, 1.43], "O36": [5.77, 2.05, 1.22], "O37": [2.91, 9.65, 0.79], "O38": [0.55, 5.64, 10.83], "O39": [10.62, 11.47, 8.32], "O40": [3.7, 2.53, 2.79], "O41": [3.81, 9.52, 7.5], "O42": [4.88, 0.26, 3.14], "O43": [10.87, 10.9, 0.81], "O44": [11.3, 9.16, 2.58], "O45": [2.97, 0.24, 9.46], "O46": [2.83, 4.79, 7.46], "O47": [3.2, 2.32, 7.94], "O48": [2.83, 7.27, -0.07], "O49": [8.33, 0.5, 6.56], "O50": [5.54, 6.06, 10.92], "O51": [5.14, 8.74, -0.09], "O52": [2.07, 9.24, 5.57], "O53": [10.55, 3.68, 5.95], "O54": [6.18, 2.53, 3.71], "O55": [4.28, 10.4, 4.9], "O56": [2.76, 7.27, 8.41], "O57": [4.34, 1.89, 10.96], "O58": [8.51, 7.28, 8.47], "O59": [1.81, 7.33, 3.75], "O60": [1.57, 6.69, 6.22], "O61": [5.64, 11.17, 9.85], "O62": [0.06, 3.0, 11.02], "O63": [4.72, 4.18, 9.17], "O64": [2.75, 4.99, 2.92], "O65": [5.87, 7.0, 4.3], "O66": [11.7, 5.56, 3.37], "O67": [1.82, 3.33, 1.11], "O68": [5.49, 4.56, 5.28], "O69": [2.43, 0.01, 6.89], "O70": [6.23, 3.59, 11.29], "O71": [4.28, 4.17, 0.85], "Si72": [10.28, 3.91, 7.55], "Si73": [9.55, 11.15, 9.48], "Si74": [2.54, 10.13, 11.44], "Si75": [1.23, 6.99, 0.02], "Si76": [10.85, 9.31, 1.02], "Si77": [2.36, 0.97, 8.18], "Si78": [3.82, 8.29, 0.74], "Si79": [5.73, 7.65, 10.69], "Si80": [1.28, 7.89, 5.18], "Si81": [9.57, 0.42, 5.51], "Si82": [10.37, 9.19, 3.91], "Si83": [8.11, 8.6, 9.3], "Si84": [7.85, 5.89, 7.96], "Si85": [3.59, 8.6, 8.82], "Si86": [5.63, 6.13, 5.65], "Si87": [6.75, 11.07, 8.69], "Si88": [8.7, 7.67, 2.13], "Si89": [5.91, 4.7, 10.13], "Si90": [0.65, 4.19, 10.08], "Si91": [2.87, 6.34, 7.09], "Si92": [5.47, 10.8, 3.89], "Si93": [10.89, 1.11, 7.92], "Si94": [5.82, 7.87, 2.92], "Si95": [3.24, 10.19, 6.12], "Si96": [6.72, 0.65, 6.44], "Si97": [4.03, 0.35, 10.66], "Si98": [0.32, 3.05, 0.6], "Si99": [9.45, 3.27, 4.8], "Si100": [10.43, 5.05, 2.49], "Si101": [5.29, 3.13, 0.09], "Si102": [1.47, 5.98, 2.95], "Si103": [3.26, 3.78, 8.63], "Si104": [3.12, 3.77, 1.92], "Si105": [5.14, 1.8, 2.71], "Si106": [6.44, 3.27, 5.12], "Si107": [11.2, 0.36, 0.21]}}, "gap_in_hse06_ev": 7.48, "gap_in_r2scan_ev": 6.37, "levels": [{"charges": "+2/+1", "above_valence_edge_in_hse06_ev": 3.29, "below_conduction_edge_in_hse06_ev": 4.19, "above_valence_edge_in_r2scan_ev": 2.3}, {"charges": "+1/0", "above_valence_edge_in_hse06_ev": 1.64, "below_conduction_edge_in_hse06_ev": 5.84, "above_valence_edge_in_r2scan_ev": 0.89}, {"charges": "0/−1", "above_valence_edge_in_hse06_ev": 7.69, "below_conduction_edge_in_hse06_ev": -0.21, "above_valence_edge_in_r2scan_ev": 6.74, "notes_on_hse06": ["Here it lies above the conduction edge, so charge −1 is at best metastable."]}, {"charges": "−1/−2", "above_valence_edge_in_hse06_ev": 7.32, "below_conduction_edge_in_hse06_ev": 0.16, "above_valence_edge_in_r2scan_ev": 6.43, "notes_on_hse06": ["Here neither charge is the lowest anywhere in the gap."]}, {"charges": "+2/0", "above_valence_edge_in_hse06_ev": 2.47, "below_conduction_edge_in_hse06_ev": 5.01, "above_valence_edge_in_r2scan_ev": 1.59}, {"charges": "0/−2", "above_valence_edge_in_hse06_ev": 7.5, "below_conduction_edge_in_hse06_ev": -0.03, "above_valence_edge_in_r2scan_ev": 6.59, "notes_on_hse06": ["Here it lies above the conduction edge, so charge −2 is at best metastable."]}], "vertical_levels": [{"from_charge": "+1", "to_charge": "+2", "above_valence_edge_in_hse06_ev": -1.07, "below_conduction_edge_in_hse06_ev": 8.55, "notes_on_hse06": ["Here it lies within the valence band."]}, {"from_charge": "+1", "to_charge": "0", "above_valence_edge_in_hse06_ev": 3.74, "below_conduction_edge_in_hse06_ev": 3.74}, {"from_charge": "0", "to_charge": "+1", "above_valence_edge_in_hse06_ev": 0.02, "below_conduction_edge_in_hse06_ev": 7.46}, {"from_charge": "−1", "to_charge": "0", "above_valence_edge_in_hse06_ev": 5.54, "below_conduction_edge_in_hse06_ev": 1.93}, {"from_charge": "−2", "to_charge": "−1", "above_valence_edge_in_hse06_ev": 5.26, "below_conduction_edge_in_hse06_ev": 2.22}], "u_by_charge_in_hse06_ev": {"+1": -1.65, "0": 6.05, "−1": -0.37}, "neutral_formation_energy_as_first_relaxed_in_hse06_ev": 5.53, "neutral_formation_energy_as_first_relaxed_in_r2scan_ev": 5.72, "states_in_hse06": [{"charge": "+2", "unpaired_electrons": 0, "lowest_of_the_charges_tried_at_fermi_levels": "below 2.47 eV", "formation_energy_in_hse06_ev": 0.07, "formation_energy_in_r2scan_ev": 2.01, "correction_included_in_hse06_ev": 1.39, "O_atoms_that_moved_over_1.2_angstrom_and_may_have_moved_the_defect": 1, "unpaired_electrons_tried_in_either_method": [0], "starts": {"HSE06": 1, "r²SCAN": 13}, "largest_force_ev_per_angstrom": 0.016, "relaxed_positions_of_atoms_that_moved_over_0.15_angstrom": {"O1": [11.19, 1.8, 0.54], "O3": [9.07, 4.76, 7.6], "O4": [9.17, 1.54, 4.45], "O6": [7.9, -0.02, 9.59], "O7": [6.17, 9.5, 3.4], "O9": [9.43, 8.49, 0.94], "O10": [9.38, -1.02, 4.98], "O12": [0.36, 8.4, 0.24], "O13": [5.83, 2.2, 6.29], "O16": [9.33, 6.11, 2.18], "O17": [9.97, 2.34, 8.6], "O18": [7.86, 3.57, 5.48], "O20": [4.5, 7.82, 2.23], "O23": [1.18, 10.78, 11.44], "O24": [9.25, 8.32, 3.55], "O25": [0.78, 0.97, 8.74], "O26": [10.74, 4.15, 1.36], "O28": [11.56, 8.86, 4.84], "O29": [9.7, 3.98, 3.72], "O31": [10.38, 0.23, 10.35], "O33": [9.49, 9.33, 9.5], "O34": [7.08, 11.61, 4.75], "O35": [0.9, 6.11, 1.35], "O38": [0.58, 5.8, 10.76], "O39": [10.43, 11.31, 7.73], "O42": [5.12, 0.29, 3.16], "O43": [10.52, 10.88, 0.14], "O44": [11.1, 9.8, 2.43], "O45": [3.15, 0.23, 9.37], "O47": [2.91, 2.38, 7.91], "O48": [2.84, 7.28, 0.12], "O49": [8.21, 0.85, 6.75], "O50": [5.44, 6.07, 10.73], "O52": [2.51, 9.3, 5.17], "O53": [10.43, 3.19, 6.18], "O55": [4.67, 10.78, 5.15], "O57": [4.48, 1.84, 10.89], "O58": [8.54, 7.11, 8.45], "O59": [1.8, 7.35, 3.51], "O60": [1.72, 6.9, 6.05], "O61": [5.72, 11.05, 9.9], "O62": [0.02, 3.19, 11.14], "O67": [1.68, 3.04, 1.25], "O71": [4.09, 4.04, 0.77], "Si72": [10.26, 3.72, 7.72], "Si73": [9.59, 10.87, 9.06], "Si76": [10.75, 9.43, 0.88], "Si80": [1.51, 8.05, 4.94], "Si81": [8.58, 0.3, 5.25], "Si82": [10.42, 9.39, 3.84], "Si83": [8.12, 8.44, 9.22], "Si84": [7.86, 5.73, 7.95], "Si92": [5.71, 10.9, 3.94], "Si93": [10.82, 1.01, 8.78], "Si94": [5.92, 7.93, 3.02], "Si95": [3.39, 10.29, 6.07], "Si96": [6.58, 0.85, 6.64], "Si99": [9.33, 3.1, 4.98], "Si100": [10.37, 4.98, 2.67], "Si104": [3.01, 3.63, 1.93], "Si107": [11.2, 0.36, -0.09]}}, {"charge": "+1", "unpaired_electrons": 1, "carriers": "on or beside the defect", "formation_energy_in_hse06_ev": 3.36, "formation_energy_in_r2scan_ev": 4.31, "correction_included_in_hse06_ev": 0.34, "O_atoms_that_moved_over_1.2_angstrom_and_may_have_moved_the_defect": 1, "shortest_new_or_shortened_unbridged_contacts_between_the_films_cations": ["Si81–Si93 at 2.65 Å"], "atoms_with_most_spin": [{"atom": "Si81", "spin": 0.32, "from_where_the_vacancy_was_made_angstrom": 1.7, "bonds": "O at 1.57, O at 1.59, O at 1.59, Si at 2.65 Å"}, {"atom": "Si93", "spin": 0.3, "from_where_the_vacancy_was_made_angstrom": 4.0, "bonds": "O at 1.58, O at 1.59, O at 1.60, Si at 2.65 Å"}], "unpaired_electrons_tried_in_either_method": [1], "starts": {"HSE06": 1, "r²SCAN": 19}, "largest_force_ev_per_angstrom": 0.021, "relaxed_positions_of_atoms_that_moved_over_0.15_angstrom": {"O4": [9.82, 1.65, 4.7], "O10": [9.78, -0.98, 5.07], "O16": [9.46, 6.24, 2.26], "O18": [8.06, 3.53, 5.35], "O25": [0.7, 1.19, 8.2], "O31": [9.93, 0.28, 10.99], "O39": [10.46, 11.44, 8.13], "O43": [10.73, 10.92, 0.69], "O44": [11.27, 9.38, 2.63], "O45": [2.81, 0.29, 9.46], "O49": [8.23, 0.65, 6.6], "O68": [5.63, 4.6, 5.16], "Si81": [9.52, 0.44, 5.69], "Si93": [10.73, 1.17, 7.93], "Si99": [9.58, 3.27, 4.9]}}, {"charge": "0", "unpaired_electrons": 0, "carriers": "on or beside the defect", "lowest_of_the_charges_tried_at_fermi_levels": "above 2.47 eV", "formation_energy_in_hse06_ev": 5.0, "formation_energy_in_r2scan_ev": 5.2, "O_atoms_that_moved_over_1.2_angstrom_and_may_have_moved_the_defect": 1, "shortest_new_or_shortened_unbridged_contacts_between_the_films_cations": ["Si81–Si93 at 2.31 Å"], "other_minima": [{"uncorrected_energy_over_this_in_hse06_ev": 0.54, "unpaired_electrons": 0}], "unpaired_electrons_tried_in_either_method": [0, 2], "starts": {"HSE06": 2, "r²SCAN": 34}, "largest_force_ev_per_angstrom": 0.028, "relaxed_positions_of_atoms_that_moved_over_0.15_angstrom": {"O4": [9.73, 1.65, 4.65], "O10": [9.84, -0.93, 5.04], "O16": [9.5, 6.29, 2.28], "O18": [8.03, 3.58, 5.33], "O24": [9.03, 8.5, 3.65], "O25": [0.71, 1.18, 8.2], "O44": [11.3, 9.32, 2.66], "Si81": [9.69, 0.49, 5.79], "Si93": [10.73, 1.08, 7.76]}}, {"charge": "−1", "unpaired_electrons": 1, "carriers": "on or beside the defect", "formation_energy_in_hse06_ev": 12.69, "formation_energy_in_r2scan_ev": 11.94, "correction_included_in_hse06_ev": 0.46, "O_atoms_that_moved_over_1.2_angstrom_and_may_have_moved_the_defect": 2, "shortest_new_or_shortened_unbridged_contacts_between_the_films_cations": ["Si81–Si99 at 2.42 Å"], "atoms_with_most_spin": [{"atom": "Si81", "spin": 0.47, "from_where_the_vacancy_was_made_angstrom": 1.7, "bonds": "O at 1.69, O at 1.71, O at 1.72, Si at 2.42 Å"}, {"atom": "Si99", "spin": 0.22, "from_where_the_vacancy_was_made_angstrom": 4.1, "bonds": "O at 1.63, O at 1.68, O at 1.69, Si at 2.42 Å"}], "unpaired_electrons_tried_in_either_method": [1], "starts": {"HSE06": 1, "r²SCAN": 32}, "largest_force_ev_per_angstrom": 0.01, "relaxed_positions_of_atoms_that_moved_over_0.15_angstrom": {"O2": [6.28, 11.89, 7.32], "O4": [10.93, 0.76, 6.13], "O9": [9.46, 8.38, 1.03], "O10": [9.55, -0.99, 4.9], "O16": [9.31, 6.02, 2.33], "O18": [8.02, 3.82, 5.12], "O29": [9.91, 3.63, 3.46], "O31": [9.97, 0.21, 10.98], "O33": [9.41, 9.55, 9.54], "O39": [10.59, 11.46, 8.08], "O43": [10.72, 10.83, 0.66], "O44": [11.26, 9.3, 2.63], "O49": [8.35, 0.7, 6.43], "O53": [10.63, 3.92, 5.97], "O67": [1.74, 3.21, 1.23], "O68": [5.52, 4.61, 5.13], "Si73": [9.61, 11.16, 9.31], "Si81": [9.53, 0.7, 5.18], "Si88": [8.75, 7.53, 2.24], "Si93": [10.87, 1.12, 7.69], "Si99": [9.54, 3.11, 4.96], "Si100": [10.41, 4.87, 2.62]}}, {"charge": "−2", "unpaired_electrons": 0, "carriers": "on or beside the defect", "formation_energy_in_hse06_ev": 20.01, "formation_energy_in_r2scan_ev": 18.37, "correction_included_in_hse06_ev": 1.55, "shortest_new_or_shortened_unbridged_contacts_between_the_films_cations": ["Si81–Si82 at 2.66 Å"], "unpaired_electrons_tried_in_either_method": [0], "starts": {"HSE06": 1, "r²SCAN": 28}, "largest_force_ev_per_angstrom": 0.01, "relaxed_positions_of_atoms_that_moved_over_0.15_angstrom": {"O1": [11.29, 1.82, 0.8], "O2": [6.3, 11.9, 7.51], "O3": [8.97, 4.8, 7.58], "O4": [9.67, 1.48, 4.67], "O5": [2.68, 9.35, 10.0], "O6": [7.87, 0.04, 9.84], "O8": [4.93, 8.31, 9.19], "O9": [9.74, 8.73, 1.68], "O10": [10.84, 0.4, 6.7], "O12": [0.44, 8.28, 0.58], "O14": [11.31, 4.58, 8.67], "O16": [9.53, 6.28, 2.62], "O17": [9.93, 2.38, 8.37], "O18": [8.07, 3.55, 5.3], "O20": [4.6, 7.7, 2.04], "O21": [3.55, 11.38, 11.43], "O23": [1.01, 10.73, 11.47], "O24": [8.84, 8.4, 4.15], "O26": [10.78, 4.37, 1.3], "O28": [11.16, 8.47, 5.28], "O29": [9.92, 3.83, 3.61], "O30": [7.22, 8.1, 10.45], "O31": [9.65, -0.35, 11.68], "O32": [7.33, 7.57, 2.18], "O33": [9.42, 9.37, 9.6], "O34": [6.69, 11.35, 4.92], "O35": [1.28, 5.97, 1.47], "O38": [0.55, 5.76, 10.95], "O39": [10.72, 11.58, 8.84], "O40": [3.79, 2.35, 2.79], "O41": [3.54, 9.57, 7.35], "O42": [5.13, 0.22, 3.11], "O43": [11.3, 10.91, 1.4], "O44": [11.99, 9.07, 3.08], "O45": [3.09, 0.28, 9.28], "O46": [2.57, 4.93, 7.37], "O47": [3.01, 2.46, 7.86], "O49": [8.34, 0.62, 6.68], "O50": [5.35, 6.18, 10.69], "O52": [1.94, 9.48, 5.22], "O53": [10.61, 3.54, 6.15], "O54": [6.31, 2.54, 3.63], "O55": [4.23, 10.58, 4.88], "O59": [2.08, 7.19, 3.73], "O60": [1.61, 7.04, 6.03], "O62": [0.09, 3.12, 11.21], "O63": [4.57, 4.24, 9.04], "O64": [2.89, 4.77, 3.06], "O66": [11.9, 5.46, 3.49], "O67": [1.69, 3.09, 1.39], "O69": [2.31, 0.14, 6.8], "O70": [6.04, 3.73, 11.25], "O71": [4.1, 4.02, 0.81], "Si72": [10.23, 3.83, 7.71], "Si73": [9.57, 10.98, 9.76], "Si75": [1.31, 6.97, 0.21], "Si76": [11.28, 9.31, 1.7], "Si79": [5.65, 7.75, 10.52], "Si80": [1.08, 8.14, 4.76], "Si81": [9.59, 0.07, 5.63], "Si82": [9.65, 9.08, 5.5], "Si85": [3.43, 8.69, 8.71], "Si88": [8.89, 7.78, 2.69], "Si89": [5.73, 4.77, 10.02], "Si90": [0.6, 4.3, 10.21], "Si91": [2.74, 6.48, 6.94], "Si93": [10.85, 1.05, 8.15], "Si95": [3.06, 10.3, 5.96], "Si98": [0.21, 3.06, 0.76], "Si99": [9.59, 3.05, 4.96], "Si100": [10.52, 5.03, 2.76], "Si102": [1.66, 5.84, 3.04], "Si103": [3.08, 3.92, 8.52], "Si104": [3.09, 3.58, 2.01], "Si105": [5.28, 1.76, 2.67], "Si107": [11.18, 0.23, 0.52]}}], "notes_on_the_results": {"warnings": ["HSE06 often shares a hole between two O in silica, as at five of our six sites of Al there, where spin resonance finds it on one."]}}